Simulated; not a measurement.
{"formula": "NaNpSn2Cl8", "space_group": "P-1", "property": "band gap", "method": {"name": "HSE06, without phonons or spin–orbit coupling", "program": "dft", "known_error": "We have no test on such magnets, and in our tests on four magnetic dioxides of actinides HSE06 missed the measured gap by 0.3 eV on average."}, "notes": ["The least direct gap is taken within one spin.", "Spin–orbit coupling, which is left out, splits a partly filled f shell, and may change this gap markedly.", "Coordinates of k are in the reciprocal axes of the conventional cell.", "The remaining notes are on the crystal's structure and ground state.", "A partly filled 5f shell has several states in r²SCAN, and a calculation can end in one that is up to 0.1 eV per atom above the lowest, with another gap and another ranking of the magnetic orders.", "The ground state's moments on neptunium are the spins alone, without the orbital moments that spin–orbit coupling brings. The real moments on neptunium, and their order, may be quite different, or they may vanish.", "r²SCAN puts the filled 5f levels of neptunium too high and the empty ones too low, so the real gap may be much wider than r²SCAN's, as it was by 1.5 to 2 eV in our tests of three dioxides.", "r²SCAN+rVV10 can choose the wrong magnetic order, or give one to a crystal that really has none."], "caution": "The crystal's structure or ground state is in some doubt; see the notes after the results.", "values": {"band_gap_eV": 3.21, "gap_type": "indirect", "valence_top_at": "zone-boundary point k = (0, 0, 0.5)", "conduction_bottom_at": "zone-boundary point k = (0, 0.5, 0)", "least_direct_gap_eV": 3.33, "least_direct_gap_at": "zone-boundary point k = (0, 0.5, 0)", "band_gap_with_spin_orbit_eV": null}, "structure": {"cell": {"a": 5.99, "b": 6.575, "c": 8.774, "alpha": 89.27, "beta": 90.73, "gamma": 90.16}, "sites": [["Na", "1a", 0, 0, 0], ["Np", "1b", 0, 0, 0.5], ["Sn", "2i", 0.4671, 0.4954, 0.2372], ["Cl", "2i", 0.2106, 0.8156, 0.7468], ["Cl", "2i", 0.2651, 0.887, 0.2611], ["Cl", "2i", 0.2496, 0.3434, 0.5483], ["Cl", "2i", 0.2687, 0.338, 0.956]], "relaxed_in": "r²SCAN+rVV10", "starting_structure": "a calculated one from the Alexandria database"}, "ground_state": {"method": "r²SCAN+rVV10", "program": "dft", "energy_above_hull_meV_per_atom": 73, "band_gap_eV": 1.82, "band_gap_with_spin_orbit_eV": 1.72, "magnetic_order": "ferromagnetic", "kind_of_order_is_decided_in_this_method": false}, "notes_on_the_results": {"notes": ["Both edges belong to the majority spin.", "HSE06 with spin–orbit coupling isn't set up here for magnets. The change that the coupling makes in r²SCAN+rVV10 would leave a gap of 3.12 eV, but what it does to this partly filled shell there needn't hold in HSE06.", "The remaining notes are on the crystal's structure and ground state.", "The magnetic order is undecided, since the lowest states are too close to rank with confidence.", "The gap depends on the order: in r²SCAN+rVV10 and on the same k-points, another state, with opposed spins and no net moment, has a gap that is 0.06 eV wider."]}, "run_times": {"this_property": ["HSE06 single point with band energies, 2 runs (12 atoms, 24 k-points, bands at 4 k-points, spin-polarised): 4.9 to 8.3 min each on 16 vCPUs.", "PBEsol+U single point, 2 runs (12 atoms, 8 k-points, spin-polarised): 17 to 35 s each on 4 vCPUs (Intel Xeon).", "PBEsol+U search for the lowest filling of the orbitals (12 atoms, 8 k-points, spin-polarised, light settings): 27 s on 4 vCPUs (Intel Xeon).", "Together these used 3.6 vCPU-hours."]}}